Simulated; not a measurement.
{"formula": "Nb5O9", "space_group": "P-1", "property": "band gap", "method": {"name": "HSE06, without phonons or spin–orbit coupling", "program": "dft", "known_error": "In our tests HSE06 left no gap in two magnets that are measured to have one of about 1 eV or more."}, "notes": ["The calculation keeps the crystal's symmetry, so it could miss a gap that needs orbitals or charges to order, or atoms to pair.", "Spin–orbit coupling, which is left out, can open a gap in a partly filled 4d or 5d shell.", "An atomic sphere holds only a third to three quarters of a 4d or 5d ion's spin.", "The remaining notes are on the crystal's structure and ground state.", "Without a U, r²SCAN can turn an insulating oxide or halide with moments into a metal.", "r²SCAN can give a metal moments that are too large, or that the real one lacks, and can choose the wrong order."], "values": {"band_gap_eV": 0.0, "sizes_of_the_largest_moments_within_atomic_spheres_μB": {"Nb": 0.53}}, "structure": {"cell": {"a": 5.789, "b": 7.603, "c": 8.778, "alpha": 69.17, "beta": 76.22, "gamma": 67.78}, "sites": [["Nb", "1a", 0, 0, 0], ["Nb", "1c", 0, 0.5, 0], ["Nb", "2i", 0.2537, 0.1759, 0.568], ["Nb", "2i", 0.3314, 0.6577, 0.5575], ["Nb", "2i", 0.3405, 0.1833, 0.1892], ["Nb", "2i", 0.3634, 0.644, 0.2428], ["O", "2i", 0.0324, 0.1706, 0.7653], ["O", "2i", 0.072, 0.1882, 0.4071], ["O", "2i", 0.0853, 0.1879, 0.0757], ["O", "2i", 0.2558, 0.4502, 0.4736], ["O", "2i", 0.2626, 0.4722, 0.1477], ["O", "2i", 0.2607, 0.486, 0.8024], ["O", "2i", 0.3765, 0.8449, 0.9807], ["O", "2i", 0.4326, 0.8657, 0.312], ["O", "2i", 0.426, 0.8694, 0.6301]], "relaxed_in": "r²SCAN", "starting_structure": "a guess, made by putting other elements into another crystal's structure, and relaxing or resizing it with learned potentials"}, "ground_state": {"method": "r²SCAN", "program": "dft", "energy_above_hull_meV_per_atom": 78, "band_gap_eV": 0.0, "magnetic_order": "ferromagnetic"}, "notes_on_the_results": {"notes": ["It isn't counted as a half-metal in HSE06: the minority spin has a gap of 0.48 eV, but the Fermi level lies at or beyond its upper edge.", "The remaining notes are on the crystal's structure and ground state.", "Another structure of this formula, one built by analogy with a form of V₅O₉, in space group P1, lies 9 meV per atom below the crystal."]}, "run_times": {"this_property": ["HSE06 single point with band energies, 2 runs (28 atoms, 60 k-points, bands at 15 k-points, spin-polarised): 16 to 20 min each on 32 vCPUs (AMD EPYC).", "PBEsol+U single point, 2 runs (28 atoms, 8 k-points, spin-polarised): 10 to 20 s each on 4 vCPUs (AMD EPYC).", "PBEsol+U search for the lowest filling of the orbitals (28 atoms, 8 k-points, spin-polarised, light settings): 2.0 min on 4 vCPUs (AMD EPYC).", "Together these used 19 vCPU-hours."]}}